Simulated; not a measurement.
{"formula": "HfPd2Au", "space_group": "P4/mmm", "property": "plasma frequency and Fermi velocity", "method": {"name": "r²SCAN", "program": "The DFT code and BoltzTraP2 26.3.1", "known_error": "In our tests on 28 metals, its plasma frequencies missed the measured ones by 13% in the median and were mostly too high, most of all in the magnets Fe and FeSn, at 1.7 and 2.6 times the measured."}, "notes": ["BoltzTraP2 interpolated the bands from 288 irreducible k-points. The sums over the Fermi surface are at 300 K, without spin–orbit coupling. The plasma frequency is Drude's, unscreened. All electrons are taken to have one mean free path λ, which isn't calculated. Correlations that make electrons heavier are left out."], "values": {"plasma_frequency_eV": 4.86, "rms_fermi_velocity_1e5_m_per_s": 7.06, "resistivity_times_mean_free_path_1e-16_ohm_m2": 15.1, "lowest_plasma_frequency_eV": 4.24, "highest_plasma_frequency_eV": 5.14, "resistivity_times_mean_free_path_along_best_axis_1e-16_ohm_m2": 13.3, "resistivity_times_mean_free_path_along_worst_axis_1e-16_ohm_m2": 20.3}, "structure": {"cell": {"a": 3.446, "c": 5.709}, "sites": [["Hf", "1a", 0, 0, 0], ["Pd", "2h", 0.5, 0.5, 0.2471], ["Au", "1b", 0, 0, 0.5]], "relaxed_in": "r²SCAN", "starting_structure": "a calculated one from the Alexandria database"}, "ground_state": {"method": "r²SCAN", "program": "dft", "energy_above_hull_meV_per_atom": 88, "magnetic_order": "none"}, "notes_on_the_results": {"notes": ["The plasma frequency is 5.14 eV in the ab plane and 4.24 along c, with a root mean square of 4.86. On their own k-mesh, these sums have 0.31 states per eV and atom at the Fermi level.", "The resistivity times λ is 13.3 × 10⁻¹⁶ Ω m² in the ab plane and 20.3 along c, with a harmonic mean of 15.1."]}, "run_times": {"this_property": ["r²SCAN single point with band energies, 3 runs (4 atoms, 640 k-points): from 16 s (bands at 115 k-points) to 19 s (bands at 288 k-points) on 4 vCPUs (Intel Xeon), summing to 52 s.", "BoltzTraP2, band interpolation and Boltzmann transport, 2 runs (4 atoms, 3 bands): 8 s (288 irreducible k-points) and 9 s (115 irreducible k-points) on 4 vCPUs (Intel Xeon).", "Together these used 4.6 vCPU-minutes."]}}